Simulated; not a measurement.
{"formula": "TaNbS4", "space_group": "P-6m2", "property": "Bader charges", "method": {"name": "r²SCAN+rVV10, with Bader's analysis of the density", "program": "our DFT code", "known_error": "In our tests on over 100 crystals, our DFT code's and VASP's mean charges of an element differed by 0.01 e in the median, and by about 0.3 e at most, in perchlorates, where our DFT code's match a calculation with all the electrons."}, "notes": ["Sites are numbered by element in the order of the structure's list, and are given only where an element's atoms differ by 0.05 e or more.", "A Bader charge is not an oxidation state: in a salt it's usually smaller, and in an alloy it also counts how the atoms share the space.", "Our own script averages the atoms' charges, and gives any maximum of the density on a bond between two like atoms of a non-metal or metalloid to those atoms.", "Electrons between the atoms, as in an electride, count as an atom's unless the density has a maximum there.", "The values leave out spin–orbit coupling.", "The remaining notes are on the crystal's structure and ground state.", "r²SCAN+rVV10 can give a metal moments that are too large, or that the real one lacks, and can choose the wrong order."], "caution": "The crystal's structure or ground state is in some doubt; see the notes after the results.", "values": {"mean_charges_e": {"Ta": 1.87, "Nb": 1.73, "S": -0.9}, "charges_of_unlike_sites_e": {"S1": -0.87, "S2": -0.93}, "mean_basin_volumes_Å3": {"Ta": 12.6, "Nb": 12.6, "S": 23.4}}, "structure": {"cell": {"a": 3.335, "c": 12.322}, "sites": [["Ta", "1a", 0, 0, 0], ["Nb", "1d", "1/3", "2/3", 0.5], ["S", "2g", 0, 0, 0.3733], ["S", "2h", "1/3", "2/3", 0.126]], "relaxed_in": "r²SCAN+rVV10", "starting_structure": "a calculated one from the Open Quantum Materials Database"}, "ground_state": {"method": "r²SCAN+rVV10", "program": "our DFT code", "energy_above_hull_meV_per_atom": 7, "magnetic_order": "ferromagnetic", "kind_of_order_is_decided_in_this_method": false}, "notes_on_the_results": {"notes": ["The remaining notes are on the crystal's structure and ground state.", "The crystal lies 7 meV per atom above another structure of this formula, one from our own calculations in space group Pm.", "The magnetic order is undecided, since the lowest states are too close to rank with confidence."]}, "run_times": {"this_property": ["Our DFT code, r²SCAN+rVV10 single point with Bader charges (6 atoms, 900 k-points, spin-polarised): 2.0 min on 4 vCPUs (Intel Xeon)."]}}